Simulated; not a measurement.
{"formula": "HfFe8Al3", "space_group": "P3m1", "property": "Bader charges", "method": {"name": "r²SCAN, with Bader's analysis of the density", "program": "our DFT code", "known_error": "In our tests on over 100 crystals, our DFT code's and VASP's mean charges of an element differed by 0.01 e in the median, and by about 0.3 e at most, in perchlorates, where our DFT code's match a calculation with all the electrons."}, "notes": ["Sites are numbered by element in the order of the structure's list, and are given only where an element's atoms differ by 0.05 e or more.", "A Bader charge is not an oxidation state: in a salt it's usually smaller, and in an alloy it also counts how the atoms share the space.", "Our own script averages the atoms' charges, and gives any maximum of the density on a bond between two like atoms of a non-metal or metalloid to those atoms.", "Electrons between the atoms, as in an electride, count as an atom's unless the density has a maximum there.", "The values leave out spin–orbit coupling.", "The remaining notes are on the crystal's structure and ground state.", "r²SCAN puts the magnetic metals Cr, Fe and Co too low in energy beside many of their compounds, so one that has been made can seem unstable, most of all where that element is among its competing phases.", "r²SCAN can give a metal moments that are too large, or that the real one lacks, and can choose the wrong order."], "structure": {"cell": {"a": 4.846, "c": 7.76}, "sites": [["Hf", "1a", 0, 0, 0], ["Fe", "1b", "1/3", "2/3", 0.0662], ["Fe", "1b", "1/3", "2/3", 0.5629], ["Fe", "3d", 0.1641, 0.8359, 0.3212], ["Fe", "3d", 0.5043, 0.4957, 0.8115], ["Al", "1a", 0, 0, 0.6219], ["Al", "1c", "2/3", "1/3", 0.1384], ["Al", "1c", "2/3", "1/3", 0.5027]], "relaxed_in": "r²SCAN", "starting_structure": "a calculated one from the Alexandria database"}, "values": {"mean_charges_e": {"Hf": 1.44, "Fe": -0.56, "Al": 1.02}, "charges_of_unlike_sites_e": {"Fe1": -0.47, "Fe2": -0.46, "Fe3": -0.62, "Fe4": -0.57, "Al1": 1.04, "Al2": 0.94, "Al3": 1.07}, "mean_basin_volumes_Å3": {"Hf": 13.5, "Fe": 14.1, "Al": 10.6}}, "ground_state": {"method": "r²SCAN", "program": "our DFT code", "energy_above_hull_meV_per_atom": 116, "magnetic_order": "antiferromagnetic"}, "run_times": {"this_property": ["Our DFT code, r²SCAN single point with Bader charges (24 atoms, 400 k-points, spin-polarised): 2.1 min on 16 vCPUs (Intel Xeon)."]}}